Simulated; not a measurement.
{"formula": "VTc", "space_group": "Pm-3m", "property": "relaxed structure and formation energy", "method": {"name": "r²SCAN", "program": "dft", "known_error": "On alloys and other crystals with few anions or none in our tests, it missed measured formation enthalpies by 0.05 eV per atom and volumes by 1.5% on average. Its competing phases and elements may have used one too. Put on one zero, their energies agreed within 0.13 meV per atom in nine of ten, but about one magnetic run in fifty ended in another state."}, "notes": ["A learned potential took the relaxation's first steps, and DFT finished it. No distortion of lower symmetry was looked for, except any that an order of spins or orbitals brings, so the crystal may be unstable against one.", "The hull is built from a list of measured and predicted phases of these elements, in the same method. Most of those were relaxed by a learned potential and then loosely by DFT, which in a few left the potential's cell as it was.", "In our tests the cohesive energies of 22 transition metals missed by 0.4 eV per atom on average, and a compound carries its elements' errors in proportion.", "The density takes Tc's mass number as 98.", "The states at the Fermi level are averaged over about 0.1 eV.", "The formation energy is relative to bcc V and hcp Tc.", "Technetium has no stable isotope, so this crystal is radioactive."], "values": {"formation_energy_eV_per_atom": -0.45, "energy_above_hull_meV_per_atom": 0, "cohesive_energy_eV_per_atom": 5.92, "band_gap_eV": 0.0, "states_at_fermi_level_per_eV_per_atom": 0.32, "unenhanced_sommerfeld_coefficient_mJ_per_K2_per_mol_of_atoms": 0.75, "density_g_per_cm3": 9.1, "volume_Å3_per_atom": 13.58, "magnetic_order": "none", "dimensions_of_bonding": 3, "is_polar": false, "nearest_neighbours_Å": {"V–Tc": 2.6}, "neighbours": {"V": "8 Tc at 2.60 Å and 6 V at 3.01 Å", "Tc": "8 V at 2.60 Å and 6 Tc at 3.01 Å"}, "lowest_mixture_of_other_formulas": [{"formula": "V3Tc2", "space_group": "I4/mmm", "share_of_atoms": 0.833, "formation_energy_eV_per_atom": -0.424, "structure_is_by_analogy": true}, {"formula": "Tc", "share_of_atoms": 0.167}], "energy_above_that_mixture_meV_per_atom": -96}, "measured": ["Measured at an unlisted temperature: a = 3.020 Å (Koch and Love, Journal of the Less-Common Metals 15, 43, 1968; COD 1540286). The relaxed volume is 1.4% smaller.", "Measured: volume 13.84 Å³/atom (diffraction).", "Measured: volume 13.77 Å³/atom (diffraction)."], "structure": {"cell": {"a": 3.006}, "sites": [["V", "1a", 0, 0, 0], ["Tc", "1b", 0.5, 0.5, 0.5]], "relaxed_in": "r²SCAN", "before_relaxation": {"source": "a measured one from the Crystallography Open Database", "space_group": "Pm-3m", "cell": {"a": 3.02}, "sites": [["V", "1a", 0, 0, 0], ["Tc", "1b", 0.5, 0.5, 0.5]]}}, "notes_on_the_results": {"notes": ["Learned potentials relaxed some other structures of this formula and put them higher, and DFT didn't calculate them. The nearest is in space group Cmmm, and is estimated to lie about 155 meV per atom higher.", "The relaxed crystal is itself among the listed phases, one from the Materials Project, and the Materials Project or the COD lists a sample in its space group.", "No lower state came from starting with parallel or opposed spins."]}, "run_times": {"relaxation_and_ground_state": ["r²SCAN single point, 7 runs: from 4 s (2 atoms, 500 k-points, spin-polarised) to 8 s (4 atoms, 1,024 k-points, spin-polarised, light settings) on 4 vCPUs (AMD EPYC), summing to 38 s.", "r²SCAN relaxation, 2 runs (2 atoms): 6 s (3,456 k-points, 4 steps) and 7 s (8,788 k-points, 5 steps) on 4 vCPUs (AMD EPYC).", "r²SCAN single point with band energies (2 atoms, 1,458 k-points, bands at 288 k-points): 5 s on 4 vCPUs (AMD EPYC).", "Together these used 3.7 vCPU-minutes."]}}